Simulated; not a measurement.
{"formula": "PoCl", "space_group": "C2/m", "property": "spin–orbit splittings at the band edges", "method": {"name": "r²SCAN with spin–orbit coupling", "program": "dft", "known_error": "In our tests on 11 semiconductors with no atom heavier than tellurium, r²SCAN's split-off energies were typically 5% under the measured ones (in Carrier and Wei, arXiv:cond-mat/0403409), while its gaps are usually too narrow, and its spin splittings have had only one test against measurement (Sakano et al., arXiv:1205.3005)."}, "notes": ["The bands, and so the gap, were made self-consistent with spin–orbit coupling, with no atom moved.", "The crystal has an inversion, which with time reversal keeps every level twofold, so no band's spins are split.", "Coordinates of k are in the reciprocal axes of the conventional cell.", "The remaining notes are on the crystal's structure and ground state.", "Nearly all the compounds of Po from which the hull is built are copies of like elements' compounds, so a missing competing phase is likelier than usual.", "The ground state's two gaps alone don't show whether spin–orbit coupling has inverted the bands.", "Without spin–orbit coupling, the gap in r²SCAN+rVV10 of a compound of Pb, Bi or Po can be far wider than the real one, as it is in PbTe and Bi₂Te₃."], "caution": "Some of these results are doubtful; see the notes after them.", "structure": {"cell": {"a": 13.65, "b": 4.249, "c": 10.244, "beta": 124.6}, "sites": [["Po", "4i", 0.0702, 0, 0.345], ["Po", "4i", 0.2994, 0, 0.7124], ["Cl", "4i", 0.1084, 0, 0.9453], ["Cl", "4i", 0.363, 0, 0.3198]], "relaxed_in": "r²SCAN+rVV10", "starting_structure": "a guess, made by putting other elements into another crystal's structure, with its cell estimated from like compounds, by learned potentials and a fit to DFT's volumes"}, "values": {"r²SCAN_gap_without_the_coupling_eV": 0.65, "r²SCAN_gap_with_the_coupling_eV": 0.57, "valence_top_at": "zone-boundary point k = (1, 0, −0.5)", "conduction_bottom_at": "near k = (0.83, 0, −0.36)", "valence_spin_splitting_meV": 0, "valence_spin_splitting_coefficient_α_eV_Å": 0, "conduction_spin_splitting_meV": 0, "conduction_spin_splitting_coefficient_α_eV_Å": 0}, "ground_state": {"method": "r²SCAN+rVV10", "program": "dft", "energy_above_hull_meV_per_atom": 19, "magnetic_order": "none"}, "notes_on_the_results": {"notes": ["In so narrow a gap the coupling may have inverted the bands, which this calculation doesn't check.", "Without the coupling, neither edge is a threefold level that lies clear of the other bands, so no split-off energy is given."]}, "run_times": {"this_property": ["r²SCAN single point, 2 runs (8 atoms): 8 s (48 k-points) and 80 s (180 k-points) on 4 vCPUs.", "r²SCAN single point with band energies (8 atoms, 108 k-points, bands at 159 k-points): 14 s on 16 vCPUs (AMD EPYC).", "r²SCAN single point with band energies, 3 runs (8 atoms, 108 k-points): from 15 s (bands at 10 k-points) to 25 s (bands at 66 k-points) on 4 vCPUs (AMD EPYC), summing to 61 s.", "r²SCAN+SOC single point with band energies (8 atoms, 81 k-points, with a search for the band edges over many further k-points): 7.8 min on 16 vCPUs (Intel Xeon).", "Together these used 2.3 vCPU-hours."]}}